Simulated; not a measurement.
{"formula": "CaAuInAl", "space_group": "C2/m", "property": "Bader charges", "method": {"name": "r²SCAN, with Bader's analysis of the density", "program": "our DFT code", "known_error": "In our tests on over 100 crystals, our DFT code's and VASP's mean charges of an element differed by 0.01 e in the median, and by about 0.3 e at most, in perchlorates, where our DFT code's match a calculation with all the electrons."}, "notes": ["A Bader charge is not an oxidation state: in a salt it's usually smaller, and in an alloy it also counts how the atoms share the space.", "Our own script averages the atoms' charges, and gives any maximum of the density on a bond between two like atoms of a non-metal or metalloid to those atoms.", "Electrons between the atoms, as in an electride, count as an atom's unless the density has a maximum there.", "The values leave out spin–orbit coupling."], "values": {"mean_charges_e": {"Ca": 1.38, "Au": -2.2, "In": -0.11, "Al": 0.93}, "mean_basin_volumes_Å3": {"Ca": 14.1, "Au": 32.1, "In": 25.8, "Al": 14.9}}, "structure": {"cell": {"a": 10.571, "b": 4.483, "c": 7.342, "beta": 91.34}, "sites": [["Ca", "4i", 0.075, 0, 0.264], ["Au", "4i", 0.2105, 0, 0.7194], ["In", "4i", 0.3609, 0, 0.0513], ["Al", "4i", 0.3651, 0, 0.4439]], "relaxed_in": "r²SCAN", "starting_structure": "a calculated one from the Open Quantum Materials Database"}, "ground_state": {"method": "r²SCAN", "program": "our DFT code", "energy_above_hull_meV_per_atom": 31, "magnetic_order": "none"}, "run_times": {"this_property": ["Our DFT code, r²SCAN single point with Bader charges (8 atoms, 540 k-points): 11 s on 16 vCPUs (AMD EPYC)."]}}